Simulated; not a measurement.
{"formula": "KGdCoO3", "space_group": "Cmcm", "property": "effective masses", "method": {"name": "r²SCAN+U without spin–orbit coupling or phonons, as the bare bands' conductivity masses, averaged over each edge's carriers at 300 K", "program": "The DFT code and BoltzTraP2 26.3.1", "known_error": "We have no test on magnets, whose masses depend strongly on the functional and the U."}, "notes": ["A carrier's mass is the harmonic mean over directions.", "The distance to the next band is the least at one k-point, among the states within 0.1 eV of the edge.", "A density-of-states mass is that of one band with both spins which would hold as many carriers.", "Spin–orbit coupling on its heavy atoms can change the masses markedly.", "The moments are held in their order, which a real crystal may have lost at 300 K. Another order, even of nearly the same energy, can halve or double a heavy mass.", "Values are capped at 50 mₑ. A heavier mass is only rough, and the interpolation's noise can make it far too light.", "These masses can depend strongly on the U, and with the same U two codes differed by a quarter in one of our tests. Real carriers in such a crystal may hop as small polarons, which are left out.", "Coordinates of k are in the reciprocal axes of the conventional cell.", "The remaining notes are on the crystal's structure and ground state.", "In our tests on oxides, the gap in r²SCAN with a U missed measured ones by 0.5 eV on average, and was about as often too wide as too narrow.", "r²SCAN+U can choose the wrong magnetic order, or give one to a crystal that really has none."], "caution": "The crystal's structure or ground state is in some doubt; see the notes after the results.", "values": {"electron_mass_mₑ": 1.0, "electron_masses_by_direction_mₑ": {"along c": 0.59, "along a": 0.83, "along b": "over 50"}, "electron_density_of_states_mass_mₑ": 1.8, "effective_density_of_conduction_states_at_300_K_per_cm3": 6.1e+19, "conduction_bottom_at": "zone-boundary point k = (0.5, 0.5, 0)", "distance_to_the_next_conduction_band_of_its_spin_eV": 1.0, "distance_to_the_conduction_bottom_of_the_other_spin_eV": 1.17, "hole_mass_mₑ": 2.0, "hole_masses_by_direction_mₑ": {"along a": 1.3, "along c": 1.4, "along b": "over 50"}, "hole_density_of_states_mass_mₑ": 2.8, "effective_density_of_valence_states_at_300_K_per_cm3": 1.2e+20, "valence_top_at": "zone-boundary point k = (0.5, 0.5, 0)", "distance_to_the_next_valence_band_of_its_spin_eV": 0.24, "distance_to_the_valence_top_of_the_other_spin_eV": 0.56}, "structure": {"cell": {"a": 3.555, "b": 12.005, "c": 9.363}, "sites": [["K", "4c", 0, 0.2686, 0.25], ["Gd", "4a", 0, 0, 0], ["Co", "4c", 0, 0.5407, 0.25], ["O", "4c", 0, 0.9548, 0.25], ["O", "8f", 0, 0.3888, 0.5669]], "relaxed_in": "r²SCAN+U (U = 2.3 eV on Co)", "starting_structure": "a calculated one from the Open Quantum Materials Database"}, "ground_state": {"method": "r²SCAN+U", "program": "dft", "energy_above_hull_meV_per_atom": 111, "magnetic_order": "ferrimagnetic", "kind_of_order_is_decided_in_this_method": false}, "notes_on_the_results": {"notes": ["Electrons, whose edge lies at the zone-boundary point k = (0.5, 0.5, 0): 0.59 mₑ along c, 0.83 along a and 940 along b, with a harmonic mean of 1.03. Their density-of-states mass, that of one band with both spins which would hold as many carriers as all their valleys do, is 1.81 mₑ. At the edge's own wavevector, the next band of its spin lies 1.12 eV higher. Among the states within 0.1 eV of the edge, that vertical distance falls to about 1.00 eV. The other spin's edge lies about 1.17 eV higher.", "Holes, whose edge lies at the zone-boundary point k = (0.5, 0.5, 0): 1.28 mₑ along a, 1.44 along c and 640 along b, with a harmonic mean of 2.03. Their density-of-states mass, that of one band with both spins which would hold as many carriers as all their valleys do, is 2.79 mₑ. At the edge's own wavevector, the next band of its spin lies 0.58 eV lower. Among the states within 0.1 eV of the edge, that vertical distance falls to about 0.24 eV. The other spin's edge lies about 0.56 eV lower.", "The remaining notes are on the crystal's structure and ground state.", "The magnetic order is undecided, since the lowest states are too close to rank with confidence."]}, "run_times": {"this_property": ["r²SCAN+U single point with band energies, 5 runs (12 atoms, 192 k-points, spin-polarised): from 24 s (bands at 66 k-points) to 55 s (bands at 320 k-points) on 16 vCPUs (Intel Xeon), summing to 3.2 min.", "r²SCAN+U single point with band energies (12 atoms, 192 k-points, bands at 2 k-points, spin-polarised): 44 s on 4 vCPUs (Intel Xeon).", "BoltzTraP2, band interpolation and Boltzmann transport (12 atoms, 3 bands, 562 irreducible k-points): 4 s on 4 vCPUs (AMD EPYC).", "Together these used 54 vCPU-minutes."]}}